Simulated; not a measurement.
{"formula": "BaCa5Mg4", "space_group": "P4/mmm", "property": "orbital make-up of the electronic states", "method": {"name": "r²SCAN, with Löwdin's projections of the states", "program": "our DFT code", "known_error": "In our tests on 61 crystals, our DFT code and VASP agreed within 0.05 eV on a centre and 1 point on a share nine times in ten, but another choice of orbitals often changes a share by 10 to 60% of itself, and typically moves a centre by 0.1 eV, or by 0.3 for an early metal's d and 0.7 for a metal's p."}, "notes": ["Our DFT code projects the states on free atoms' orbitals, made orthogonal by Löwdin's method, and our own script averages over energy, so counts and shares are approximate.", "A shell's centre is the mean energy of the middle 80% of its filled states, over all its element's atoms, and its marks are the means around their 10% and 90% points. Its count includes its share of the bonds, so a formally empty shell has one too.", "Energies are from the Fermi level, and states are counted down to −17 eV. A shell may have gaps between its marks, so its centre is a mean and needn't be a level. Weight in a distant band can pull a mark far out, and the centre too.", "Densities of states are of both spins, and are converged to about 5%, except beside narrow peaks and in dips. Those at the Fermi level are averaged over about 0.1 eV, so beside a steep edge they take in its tail.", "The rest of the states lies in shells that aren't named, such as most elements' outer s, or in no orbital, as between the atoms. Most metals' empty p shells aren't projected on, so their neighbours' counts and shares take in part of that weight.", "The empty d shells of Ba and Ca are projected on for the shares, and not for the counts.", "The d shells of Ba and Ca are wide enough to take in part of the neighbours' states, so their weight at the Fermi level can be too high.", "These states are calculated without spin–orbit coupling, which would split Ba 5p."], "structure": {"cell": {"a": 3.994, "c": 22.369}, "sites": [["Ba", "1a", 0, 0, 0], ["Ca", "1d", 0.5, 0.5, 0.5], ["Ca", "2h", 0.5, 0.5, 0.1469], ["Ca", "2h", 0.5, 0.5, 0.3239], ["Mg", "2g", 0, 0, 0.2363], ["Mg", "2g", 0, 0, 0.413]], "relaxed_in": "r²SCAN", "starting_structure": "a calculated one from the Alexandria database"}, "values": {"filled_shells": {"Ba 5p": {"electrons_per_atom": 6.0, "centre_eV": -14.48, "lower_mark_eV": -14.8, "upper_mark_eV": -14.3}}, "states_at_the_fermi_level_per_eV_per_atom": 0.87, "mean_states_per_eV_per_atom_in_ranges_from_the_fermi_level": {"−1.5 to 0 eV": 0.68, "−0.3 to 0 eV": 0.99, "0 to 0.3 eV": 0.88, "0 to 1.5 eV": 0.85}, "shares_at_the_fermi_level_percent": {"Ca 3d": 47, "Ba 5d": 16, "the rest": 37}, "states_at_the_fermi_level_per_eV_per_atom_of_its_element": {"Ba 5d": 1.36, "Ca 3d": 0.81}}, "ground_state": {"method": "r²SCAN", "program": "our DFT code", "energy_above_hull_meV_per_atom": 28, "magnetic_order": "none"}, "notes_on_the_results": {"notes": ["Within 1.5 eV of the Fermi level the density of states, per eV and atom and averaged over about 0.1 eV, is highest (1.03) at +1.35 eV. Within 1.5 eV of the Fermi level it is lowest (0.43) at −1.45 eV."]}, "run_times": {"this_property": ["Our DFT code, r²SCAN single point with density of states, 2 runs (10 atoms, 243 k-points, 867-point k-mesh for the density of states): 17 to 19 s each on 16 vCPUs (AMD EPYC).", "Of these, the runs added for the analysis of the shells (methods run: r²SCAN) used 4.5 vCPU-minutes.", "Of these, the runs added for the analysis of the Fermi level (methods run: r²SCAN) used 5.1 vCPU-minutes.", "A calculation may also rest on runs that weren't added for it."]}}